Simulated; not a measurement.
{"formula": "ZnNiO(AsO4)", "space_group": "Pnma", "property": "refractive index and optical absorption", "method": {"name": "r²SCAN+U by independent particles, moved to HSE06's gap, without excitons, local fields, phonons or spin–orbit coupling", "program": "dft", "known_error": "We have no test on magnets, and in our tests on 54 other crystals with direct gaps over 1.2 eV, it missed the refractive index measured below the gap by 3% on average."}, "notes": ["HSE06 can hold up moments and open a false gap in a compound that is really a metal, as many with one d electron or a mixed valence are.", "The onsets share the error of HSE06's gap. In our tests on 44 magnetic insulators of 3d metals, HSE06 missed the measured gap, mostly an edge of absorption, by 0.7 eV on average, and was usually too wide.", "Coordinates of k are in the reciprocal axes of the conventional cell.", "The remaining notes are on the crystal's structure and ground state.", "In our tests on oxides, the gap in r²SCAN with a U missed measured ones by 0.5 eV on average, and was about as often too wide as too narrow.", "r²SCAN+U can choose the wrong magnetic order, or give one to a crystal that really has none."], "caution": "Some of these results are doubtful; see the notes after them.", "structure": {"cell": {"a": 7.807, "b": 5.951, "c": 8.08}, "sites": [["Zn", "4c", 0.0076, 0.25, 0.3102], ["Ni", "4a", 0, 0, 0], ["As", "4c", 0.3446, 0.25, 0.8202], ["O", "4c", 0.0028, 0.25, 0.5405], ["O", "4c", 0.1474, 0.25, 0.9057], ["O", "4c", 0.3924, 0.25, 0.4049], ["O", "8d", 0.1412, 0.5118, 0.2042]], "relaxed_in": "r²SCAN+U (U = 2.4 eV on Ni)", "starting_structure": "a calculated one from the Materials Project"}, "values": {"refractive_index_at_long_wavelengths": 2.12, "electronic_permittivity": 4.48, "refractive_index_at_589_nm": 2.37, "refractive_index_at_589_nm_by_polarisation": {"along a": 2.17, "along b": 2.6, "along c": 2.31}, "birefringence_at_long_wavelengths": 0.273, "birefringence_at_589_nm": 0.431, "abbe_number": null, "onset_of_direct_absorption_at_1_per_μm_eV": 2.32, "onset_above_band_gap_eV": 0.43, "onset_of_direct_absorption_at_10_per_μm_eV": 2.75, "direct_absorption_at_589_nm_per_μm": 0.091, "efficiency_of_an_ideal_solar_cell_0.5_μm_thick_by_direct_absorption_percent": 13.8}, "ground_state": {"method": "r²SCAN+U", "program": "dft", "energy_above_hull_meV_per_atom": 77, "magnetic_order": "ferromagnetic"}, "notes_on_the_results": {"notes": ["Every transition is moved up by 1.42 eV, which makes the least direct gap 2.05 eV, as in HSE06. The band gap in HSE06 is 1.89 eV, and without phonons nothing is absorbed between the two.", "The transition across r²SCAN+U's least direct gap, at the zone-boundary point k = (0, 0.5, 0.5), is forbidden or nearly so: its Kane energy 2|p|²/m is under 0.01 eV. The first transition at that point whose mean Kane energy is 1 eV or more lies 0.83 eV higher.", "The polarisations' onsets lie close together: their spread, from where one reaches 1 per μm to where all do, is 0.07 eV.", "Up to 9 eV, the mean ε₂, smoothed by 0.1 eV, has peaks of 4.6 at 3.1 eV, 1.9 at 5.3 eV and 2.7 at 7.2 eV.", "Light of 589 nm lies above the direct gap, so the index there is the real part of a complex one, which we haven't tested and which can change fast with the wavelength. The mean index rises by 0.3222 from 656 to 486 nm, for an Abbe number of 4.3, which doesn't count, since the crystal absorbs at or near those wavelengths.", "Sunlight (AM1.5G) offers 17.3 mA/cm² above the band gap of 1.89 eV, of which a film 500 nm thick on a mirror, with no reflection at its front, absorbs 9.6 by direct transitions. With only the radiative loss of a perfect absorber with that gap, a film's efficiency would be 13.8%. That is as uncertain as the absorption near the edge.", "The shift exceeds the gap that it corrects, so the strength of the absorption near the edge is uncertain. Where that absorption is strong, the index is uncertain too, even at long wavelengths. In a magnet one shift for all transitions is crude, and those within an ion's own shell, which colour many such crystals, are missing.", "The remaining notes are on the crystal's structure and ground state.", "The crystal's relaxation began in space group P2_12_12_1 with 32 atoms in the primitive cell, and ended within 0.03 Å of the higher symmetry of space group Pnma.", "The gap depends on the magnetic order: on the k-points of the final runs in r²SCAN+U, an order with opposed spins at +2.0 meV per Ni has a gap about 0.5 eV wider than the given order's."]}, "run_times": {"this_property": ["HSE06 single point with band energies (32 atoms, 24 k-points, bands at 4 k-points, spin-polarised): 3.0 min on 16 vCPUs (Intel Xeon).", "r²SCAN+U single point with independent-particle optics (32 atoms, 128 k-points, 258 bands, k·p interpolation between the k-points, spin-polarised): 3.2 min on 16 vCPUs (Intel Xeon).", "r²SCAN+U single point with independent-particle optics (32 atoms, 128 k-points, 1 k-point for the optics, 60 empty bands, spin-polarised): 3.5 min on 16 vCPUs (Intel Xeon).", "Together these used 2.6 vCPU-hours."]}}